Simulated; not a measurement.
{"formula": "Y2WO6", "space_group": "P2_12_12_1", "property": "Bader charges", "method": {"name": "r²SCAN, with Bader's analysis of the density", "program": "our DFT code", "known_error": "In our tests on over 100 crystals, our DFT code's and VASP's mean charges of an element differed by 0.01 e in the median, and by about 0.3 e at most, in perchlorates, where our DFT code's match a calculation with all the electrons."}, "notes": ["Sites are numbered by element in the order of the structure's list, and are given only where an element's atoms differ by 0.05 e or more.", "A Bader charge is not an oxidation state: in a salt it's usually smaller, and in an alloy it also counts how the atoms share the space.", "Our own script averages the atoms' charges, and gives any maximum of the density on a bond between two like atoms of a non-metal or metalloid to those atoms.", "The values leave out spin–orbit coupling.", "The remaining notes are on the crystal's structure and ground state.", "A real form can lie above another if it is made at high pressure or temperature. DFT can also misrank two forms, as r²SCAN puts rutile above anatase, and hcp Co above bcc.", "In a wide-gap oxide of Ti, V, Nb, Ta, Mo or W, the gap in r²SCAN is typically 0 to 15% below the measured edge of absorption, by our tests."], "structure": {"cell": {"a": 5.231, "b": 8.58, "c": 20.807}, "sites": [["Y", "4a", 0.0083, 0.2478, 0.3006], ["Y", "4a", 0.0397, 0.7447, 0.932], ["Y", "4a", 0.0426, 0.0859, 0.0652], ["Y", "4a", 0.0886, 0.1041, 0.8347], ["W", "4a", 0.0142, 0.4773, 0.811], ["W", "4a", 0.0674, 0.4812, 0.0569], ["O", "4a", 0.1228, 0.8266, 0.6331], ["O", "4a", 0.1025, 0.8171, 0.4014], ["O", "4a", 0.179, 0.6218, 0.753], ["O", "4a", 0.1786, 0.1092, 0.3804], ["O", "4a", 0.1851, 0.0456, 0.502], ["O", "4a", 0.2074, 0.4517, 0.6212], ["O", "4a", 0.2139, 0.3793, 0.5025], ["O", "4a", 0.2081, 0.1263, 0.6407], ["O", "4a", 0.2262, 0.3181, 0.7784], ["O", "4a", 0.2407, 0.3249, 0.016], ["O", "4a", 0.2279, 0.4455, 0.3711], ["O", "4a", 0.2456, 0.0283, 0.2503]], "relaxed_in": "r²SCAN", "starting_structure": "a measured one from the Crystallography Open Database"}, "values": {"mean_charges_e": {"Y": 2.29, "W": 3.13, "O": -1.28}, "charges_of_unlike_sites_e": {"Y1": 2.3, "Y2": 2.26, "Y3": 2.33, "Y4": 2.27, "O1": -1.24, "O2": -1.24, "O3": -1.28, "O4": -1.38, "O5": -1.28, "O6": -1.26, "O7": -1.35, "O8": -1.35, "O9": -1.25, "O10": -1.17, "O11": -1.33, "O12": -1.27}, "mean_basin_volumes_Å3": {"Y": 12.4, "W": 8.8, "O": 13.9}}, "ground_state": {"method": "r²SCAN", "program": "our DFT code", "energy_above_hull_meV_per_atom": 25, "magnetic_order": "none"}, "notes_on_the_results": {"notes": ["The remaining notes are on the crystal's structure and ground state.", "The crystal lies 25 meV per atom above another structure of this formula, one from the Materials Project in space group P2/c."]}, "run_times": {"this_property": ["Our DFT code, r²SCAN single point with Bader charges (72 atoms, 48 k-points): 96 s on 16 vCPUs (AMD EPYC)."]}}